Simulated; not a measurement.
{"formula": "MnCoB", "space_group": "Pnma", "property": "magnetic moments under pressure", "method": {"name": "r²SCAN, from cells of slightly less and more volume with the shape and atoms relaxed, at 0 K", "program": "dft", "known_error": "In our tests of r²SCAN on three strongly magnetic metals, the net moment's fall with pressure was within 12% of the measured one in two of them, but three times too small in YFe₂, and in 29 crystals whose d ln m/d ln V was 1 or more, another meta-GGA found no magnetic order in half, and typically differed by a factor of two in the rest."}, "notes": ["r²SCAN can give V, Cr or Mn moments that are too large, or that the real metal lacks, and may then make it far too soft. In one test, on ten metals in which a third or more of the atoms were of those elements and had at least 1 μB, three bulk moduli were 24 to 43% below the measured ones, and the rest within 18%.", "The remaining notes are on the crystal's structure and ground state.", "r²SCAN puts the magnetic metals Cr, Fe and Co too low in energy beside many of their compounds, so one that has been made can seem unstable, most of all where that element is among its competing phases.", "r²SCAN can give a metal moments that are too large, or that the real one lacks, and can choose the wrong order.", "r²SCAN's large moments on Mn made several metals' volumes over 5% too large in our tests."], "values": {"log_moment_slope_with_log_volume": 0.8, "hydrostatic_bulk_modulus_GPa": 205}, "structure": {"cell": {"a": 5.717, "b": 2.965, "c": 6.745}, "sites": [["Mn", "4c", 0.0292, 0.25, 0.1705], ["Co", "4c", 0.1498, 0.25, 0.5609], ["B", "4c", 0.2707, 0.25, 0.8617]], "relaxed_in": "r²SCAN", "starting_structure": "a calculated one from the Open Quantum Materials Database"}, "ground_state": {"method": "r²SCAN", "program": "dft", "energy_above_hull_meV_per_atom": 56, "magnetic_order": "ferromagnetic"}, "notes_on_the_results": {"notes": ["With 2% less and more volume (steps of 0.02 in ln V), and the shape and atoms relaxed, in the same magnetic order, the pressure changes by +4.34 and −3.88 GPa, which is a bulk modulus of 205 GPa. Each 1% of volume changes a by 0.32%, b by 0.37% and c by 0.30%.", "The integral of the spin density's size, which is 1.72 μB per atom, changes by −1.57% when squeezed and by +1.63% when stretched, so d ln m/d ln V is 0.80. The net moment changes by −0.063 and +0.068 μB per formula unit.", "The remaining notes are on the crystal's structure and ground state.", "The crystal lies 56 meV per atom above another structure of this formula, one from Alexandria in space group Pmma."]}, "run_times": {"this_property": ["r²SCAN relaxation in a fixed cell, 8 runs (12 atoms, 720 k-points, spin-polarised): from 15 s (1 step) to 37 s (4 steps) on 16 vCPUs (AMD EPYC), summing to 3.3 min."]}}